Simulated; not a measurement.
{"formula": "Ba6Te3SeS2", "space_group": "C2/m", "property": "point defect", "of": {"defect": "Se vacancy"}, "method": {"name": "DD-RSH-CAM supercell at one k-point, with the atoms held where r²SCAN+rVV10 left them after a search in PBEsol, and corrected for its size", "program": "VASP 6.6.1, with our DFT code for the band gap and the permittivities, and pydefect 0.10.1 for the correction", "known_error": "Seven anion vacancies' levels were 0.2 eV from measured ones on average."}, "notes": ["Charges from +2 to 0 were calculated, in a supercell of 48 atoms whose images lie 12.6 Å apart. There, at one mean-value k-point, away from Γ, VASP relaxed six defect structures with PBEsol, and then, with r²SCAN+rVV10, the best at each charge that the defect held. A relaxation stops, often at its first step in the second functional, once it is predicted to gain under 4 meV more in the first or 8 meV in the second, and that gain is counted. One that runs out of steps may have up to 50 meV left. The size correction (after Kumagai and Oba) uses a static permittivity of 12.1 to 12.3 by axis.", "The remaining notes are on the crystal's structure and ground state.", "The gap in r²SCAN+rVV10 is typically 20 to 30% too narrow, by our tests.", "With spin–orbit coupling a gap in r²SCAN+rVV10 is usually too narrow, so it needn't be nearer the real one than the gap without."], "caution": "Some of these results are doubtful; see the notes after them.", "structure": {"cell": {"a": 8.233, "b": 14.259, "c": 8.277, "beta": 109.37}, "sites": [["Ba", "4i", 0.2376, 0, 0.729], ["Ba", "8j", 0.246, 0.3306, 0.73], ["Te", "2a", 0, 0, 0], ["Te", "4g", 0, 0.3351, 0], ["Se", "2d", 0, 0.5, 0.5], ["S", "4h", 0, 0.167, 0.5]], "relaxed_in": "r²SCAN+rVV10", "starting_structure": "a calculated one from the Alexandria database"}, "values": {"host_band_gap_eV": 2.88, "stable_charges": [2, 1, 0], "further_charges_may_be_stable": true, "transition_levels": [{"charges": "+2/+1", "above_valence_band_eV": 1.48, "below_conduction_band_eV": 1.4}, {"charges": "+1/0", "above_valence_band_eV": 2.55, "below_conduction_band_eV": 0.33}]}, "ground_state": {"method": "r²SCAN+rVV10", "program": "our DFT code", "energy_above_hull_meV_per_atom": 26, "magnetic_order": "none"}, "notes_on_the_results": {"notes": ["VASP then ran DD-RSH-CAM on three of the defect's structures and on the perfect cell, with the atoms held. Those are the states that were stable in r²SCAN or might become so, and the hybrid hasn't tested any other charge. The valence-band top is the perfect cell's highest level, moved by r²SCAN's step from its k-point to the true top, and the gap of 2.9 eV is DD-RSH-CAM's by our DFT code. These values leave out spin–orbit coupling, which narrows the ground state's gap by 0.23 eV. DD-RSH-CAM's share of exact exchange falls from 100% at short range to 20% at long range, which is the inverse of the crystal's electronic permittivity, and is half way between at 0.4 Å.", "As the Fermi level rises through the gap, the defect's charge goes from +2 to +1, then 0. (+2/+1) lies 1.48 eV above the valence-band top and 1.40 eV below the conduction-band bottom. (+1/0) lies 2.55 eV above the valence-band top and 0.33 eV below the conduction-band bottom. No negative state was found to be stable in the gap.", "Counting from the valence-band top, the study from r²SCAN+rVV10's energies, in HSE06's gap of 2.3 eV, has (+2/+1) at 1.05 eV; (+1/0) at 2.25 eV. That puts (+2/+1) 1.30 eV and (+1/0) 0.10 eV below HSE06's conduction-band bottom.", "At a charge of +2, its 6 nearest Ba (at first 3.32 Å away) move about 0.2 Å outwards. At a charge of +1, with one unpaired electron and 73% of the atoms' spin on six Ba, its 6 nearest Ba (at first 3.32 Å away) move about 0.05 Å outwards. At a charge of 0, its 6 nearest Ba (at first 3.32 Å away) move by under 0.05 Å on average.", "No run was made at a negative charge, since the search stops where PBEsol shows no level of the defect's own for more electrons, so such a state isn't ruled out."]}, "run_times": {"this_property": ["Our DFT code, r²SCAN DFPT permittivity and Born charges with their ground state (12 atoms, 32 k-points, further k-points of its own for the field's response): 34 s on 16 vCPUs (AMD EPYC).", "Our DFT code, RPA@r²SCAN dielectric matrix at one q-point with its ground state (12 atoms, 1 k-point, 1,912 empty bands, 150 eV screening cutoff): 40 s on 16 vCPUs (Intel Xeon).", "Our DFT code, DD-RSH-CAM single point (12 atoms, 3×3×3 k-mesh): 2.4 min on 16 vCPUs (Intel Xeon).", "Our DFT code, DD-RSH-CAM's screened stand-in single point with band energies (12 atoms, 3×3×3 k-mesh, bands at 3 k-points): 2.1 min on 16 vCPUs (AMD EPYC).", "Our DFT code, r²SCAN single point, 2 runs (12 atoms): 15 s (3×3×3 k-mesh) and 36 s (100 k-points) on 4 vCPUs (AMD EPYC).", "Our DFT code, r²SCAN single point with band energies, 3 runs (12 atoms, 3×3×3 k-mesh): from 11 s (bands at 47 k-points) to 21 s (bands at 75 k-points) on 16 vCPUs (AMD EPYC), summing to 43 s.", "Our DFT code, HSE06 single point with band energies (12 atoms, 3×3×3 k-mesh, bands at 3 k-points): 3.8 min on 16 vCPUs (Intel Xeon).", "Our DFT code, r²SCAN single point with band energies (12 atoms, 36 k-points, bands at 4 k-points): 29 s on 4 vCPUs (Intel Xeon).", "Our DFT code, r²SCAN DFPT Γ-point phonons, permittivity and Born charges with their ground state (12 atoms, 32 k-points, further k-points of its own for the field's response): 98 s on 16 vCPUs (Intel Xeon).", "pydefect, finite-size charge corrections, 8 runs: 2 to 4 s each on 4 vCPUs, summing to 21 s.", "Its runs, timed or not, include those on the perfect crystal, and the semilocal search for the defect's structures."]}}